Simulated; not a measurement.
{"formula": "LaAgSnTe3", "space_group": "Cmcm", "property": "electric field gradients and quadrupole couplings", "method": {"name": "r²SCAN+rVV10", "program": "dft", "known_error": "In our tests on 74 crystals, 83 quadrupole couplings of various elements lay typically 10% from the measured ones, and within 25% four times in five, though small ones can be far off."}, "notes": ["The gradients are for atoms at rest. Vzz is the tensor's principal value of largest size. A coupling is the size of eQVzz/h, for the isotope's tabulated quadrupole moment Q (Stone, IAEA, INDC(NDS)-0833, 2021). A site's number counts its element's sites in the structure's order.", "Spin–orbit coupling is left out, which can move the gradients at and beside Sn and Te. In our tests it moved some heavy elements' by next to nothing, and Bi's in Bi₂Se₃ by over half.", "The remaining notes are on the crystal's structure and ground state.", "r²SCAN+rVV10 puts Cu's and Ag's filled d levels too high, so such a compound's gap is typically 0.6 to 1.1 eV too narrow, and can close."], "structure": {"cell": {"a": 4.4, "b": 14.668, "c": 11.617}, "sites": [["Ag", "4c", 0, 0.477, 0.25], ["La", "4a", 0, 0, 0], ["Sn", "4c", 0, 0.7688, 0.25], ["Te", "4c", 0, 0.0984, 0.25], ["Te", "8f", 0, 0.3496, 0.0704]], "relaxed_in": "r²SCAN+rVV10", "starting_structure": "a calculated one from the Open Quantum Materials Database"}, "values": {"sites": {"Ag": {"Vzz_1e21_V_per_m2": 2.03, "asymmetry": 0.17}, "La": {"Vzz_1e21_V_per_m2": -2.86, "asymmetry": 0.71, "Vzz_axis": "at 68° to its shortest bond (to Te)", "isotope": "139La", "quadrupole_coupling_size_MHz": 14.2, "highest_NQR_line_MHz": 2.89}, "Sn": {"Vzz_1e21_V_per_m2": -4.4, "asymmetry": 0.28}, "Te1": {"Vzz_1e21_V_per_m2": -24.0, "asymmetry": 0.06}, "Te2": {"Vzz_1e21_V_per_m2": 8.15, "asymmetry": 0.35}}}, "ground_state": {"method": "r²SCAN+rVV10", "program": "dft", "energy_above_hull_meV_per_atom": 88, "magnetic_order": "none"}, "run_times": {"this_property": ["r²SCAN+rVV10 single point with electric field gradients (12 atoms, 120 k-points): 34 s on 4 vCPUs (AMD EPYC)."]}}